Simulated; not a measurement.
{"material": "NiAl(110) on GeO₂(100) (rutile structure)", "family": "metal films on ceramics with which they would react", "design": {"metal": "NiAl(110)", "substrate": "r-GeO2(100)"}, "interface": "NiAl(110) on GeO₂(100) (rutile structure)", "metal_structure": "caesium chloride", "model": "A clean film on a clean face, at 0 K. It is strained to a common cell with at least six of its atoms to a layer, and never to a smaller one or a multiple of that, even where the two lattices match, so it usually meets the face at many different sites. The work of adhesion is the work to part them, or twice the metal's surface energy if that is less. The contact angle follows from it by the Young–Dupré equation.", "method": "r²SCAN+rVV10 with PAW at 450 eV, in the DFT code. The learned potential PET-MAD searched for the face's reconstruction and the film's placing, and DFT relaxed the lowest that it found, with the ceramic's lower half held and the film's outer layers rigid. There is no dipole correction. Each material's crystal and surface energy, and an insulator's band edges, were calculated once beforehand, and aren't among this design's timed runs.", "check_against_measurements": {"summary": "This method failed its check. On 45 pairs that would react, changes in the work of adhesion were 1.3 J/m² from those of liquid drops, mostly read at second hand, where 0.45 was allowed and predicting none gives 0.94. Under half of the large changes had the right sign. The drops' works were divided by 0.78, for temperature. A real drop lies on the products of its reaction, while this film lies on the unreacted crystal. The angle was not scored, and the height and any barrier are unchecked.", "properties": {}}, "warnings": ["A barrier below about 1 eV may be no barrier at all, since r²SCAN's Fermi level stops near its own conduction edge, which lies up to 0.8 eV below HSE06's.", "The film is perfectly ordered, and none of its elements is let gather at a face. Its contact angle is only formal."], "caution": "Some of these results are doubtful; see the notes after them.", "work_of_adhesion_J_per_m2": 1.59, "work_to_part_J_per_m2": 1.59, "work_to_part_before_sides_relax_J_per_m2": 4.18, "work_to_part_by_PET_MAD_J_per_m2": 1.27, "given_back_as_sides_relax_J_per_m2": {"film": 0.14, "ceramic": 2.44}, "contact_angle_degrees": 102, "metal_surface_energy_J_per_m2": 2.0, "ceramic_surface_energy_mean_of_both_faces_J_per_m2": 1.46, "first_layer_above_highest_ceramic_atom_angstrom": 1.42, "first_layer_to_nearest_ceramic_atom": {"Al–O": {"least_angstrom": 1.78, "mean_angstrom": 1.91, "film_atoms": 6, "film_atoms_near_the_least": 6, "near_means_within_angstrom": 0.35}, "Al–Ge": {"least_angstrom": 3.02, "mean_angstrom": 3.12, "film_atoms": 6, "film_atoms_near_the_least": 6, "near_means_within_angstrom": 0.35}, "Ni–O": {"least_angstrom": 2.06, "mean_angstrom": 2.57, "film_atoms": 6, "film_atoms_near_the_least": 2, "near_means_within_angstrom": 0.35}, "Ni–Ge": {"least_angstrom": 2.35, "mean_angstrom": 3.13, "film_atoms": 6, "film_atoms_near_the_least": 2, "near_means_within_angstrom": 0.35}}, "in_the_top_angstrom_of_a_cell_of_the_bare_face": "1 O and 1 Ge", "area_angstrom2": 75.7, "film_principal_strains": [0.0649, 0.0261], "angle_as_laid_between_film_shortest_in_plane_bond_and_face_shortest_repeat_degrees": 34.3, "k_mesh": [3, 3, 1], "electron_barrier_with_HSE06_edges_eV": -0.41, "ceramic_HSE06_gap_on_its_mesh_eV": 3.82, "barrier_range_over_the_middle_atoms_eV": 0.49, "barrier_definition": "The bulk's HSE06 conduction edge, lined up on the electrostatic potential at the slab's middle atoms, less the slab's r²SCAN+rVV10 Fermi level. The range is the span of those atoms' line-ups. That span is between single sites of a thin, relaxed slab, and isn't the mean's error. In 173 test designs the innermost atoms alone moved the mean by at most about 0.25 eV.", "bulk_HSE06_and_r2SCAN_edges_seconds_on_16_CPUs": 10, "crystals": ["NiAl is indexed in Pm-3m, with a = 2.857 Å, as DFT relaxed it. It started from the Crystallography Open Database's entry 9008802, which PET-MAD relaxed first."], "structure_relaxed_by_PET_MAD": {"cell_angstrom": [[0.0, 8.606, 0.0], [-8.795, 0.0, 0.0], [0.0, 0.0, 27.331]], "elements": ["O", "O", "O", "O", "O", "O", "Ge", "Ge", "Ge", "Ge", "Ge", "Ge", "O", "O", "O", "O", "O", "O", "O", "O", "O", "O", "O", "O", "Ge", "Ge", "Ge", "Ge", "Ge", "Ge", "O", "O", "O", "O", "O", "O", "O", "O", "O", "O", "O", "O", "Ge", "Ge", "Ge", "Ge", "Ge", "Ge", "O", "O", "O", "O", "O", "O", "O", "O", "O", "O", "O", "O", "Ge", "Ge", "Ge", "Ge", "Ge", "Ge", "O", "O", "O", "O", "O", "O", "Al", "Al", "Al", "Al", "Al", "Al", "Ni", "Ni", "Ni", "Ni", "Ni", "Ni", "Al", "Al", "Al", "Al", "Al", "Al", "Ni", "Ni", "Ni", "Ni", "Ni", "Ni", "Al", "Al", "Al", "Al", "Al", "Al", "Ni", "Ni", "Ni", "Ni", "Ni", "Ni", "Al", "Al", "Al", "Al", "Al", "Al", "Ni", "Ni", "Ni", "Ni", "Ni", "Ni"], "positions_angstrom": [[-2.808, 8.596, 5.5], [-7.205, 8.596, 5.5], [-2.808, 2.859, 5.5], [-7.205, 2.859, 5.5], [-2.808, 5.728, 5.5], [-7.205, 5.728, 5.5], [-2.289, 1.425, 6.474], [-6.687, 1.425, 6.474], [-2.289, 4.294, 6.474], [-6.687, 4.294, 6.474], [-2.289, 7.162, 6.474], [-6.687, 7.162, 6.474], [-1.214, 8.606, 7.255], [-5.612, 8.606, 7.255], [-1.214, 2.868, 7.255], [-5.612, 2.868, 7.255], [-1.214, 5.737, 7.255], [-5.612, 5.737, 7.255], [-3.49, 1.433, 7.864], [-7.887, 1.433, 7.864], [-3.49, 4.301, 7.864], [-7.887, 4.301, 7.864], [-3.49, 7.17, 7.864], [-7.887, 7.17, 7.864], [-0.013, 8.605, 8.679], [-4.41, 8.605, 8.679], [-0.013, 2.868, 8.679], [-4.41, 2.868, 8.679], [-0.013, 5.736, 8.679], [-4.41, 5.736, 8.679], [-0.854, 1.434, 9.542], [-5.252, 1.434, 9.542], [-0.854, 4.303, 9.542], [-5.252, 4.303, 9.542], [-0.854, 7.172, 9.542], [-5.252, 7.172, 9.542], [-3.085, 0.008, 10.091], [-7.454, 0.01, 10.083], [-3.1, 2.868, 10.097], [-7.486, 2.868, 10.085], [-3.085, 5.728, 10.09], [-7.454, 5.727, 10.082], [-2.195, 1.439, 10.894], [-6.571, 1.445, 10.88], [-2.197, 4.297, 10.894], [-6.572, 4.292, 10.878], [-2.186, 7.171, 10.854], [-6.569, 7.171, 10.866], [-1.234, -0.017, 11.66], [-5.623, 0.018, 11.709], [-1.418, 2.867, 11.891], [-5.865, 2.869, 11.936], [-1.234, 5.755, 11.661], [-5.623, 5.722, 11.708], [-3.308, 1.373, 12.468], [-7.722, 1.353, 12.419], [-3.307, 4.365, 12.466], [-7.721, 4.388, 12.415], [-3.331, 7.173, 12.353], [-7.767, 7.174, 12.292], [-0.036, -0.001, 12.994], [-4.397, 0.013, 13.03], [1.594, 2.873, 13.475], [-2.452, 2.864, 13.562], [-0.036, 5.741, 12.993], [-4.396, 5.725, 13.027], [-0.798, 1.135, 14.116], [-4.892, 1.02, 14.494], [-0.789, 4.601, 14.115], [-4.894, 4.721, 14.49], [-0.452, 7.173, 14.11], [-5.046, 7.173, 13.968], [-9.466, 9.358, 15.839], [-9.465, 13.587, 15.839], [-12.419, 9.329, 15.914], [-12.418, 13.615, 15.91], [-15.188, 9.276, 15.796], [-15.184, 13.669, 15.793], [-7.639, 11.472, 15.794], [-7.93, 7.172, 15.917], [-11.117, 11.471, 15.953], [-11.0, 7.169, 16.026], [-13.832, 11.466, 16.063], [-13.819, 7.17, 16.0], [-9.399, 11.472, 17.748], [-9.419, 7.169, 17.822], [-12.382, 11.472, 17.91], [-12.382, 7.168, 17.879], [-15.297, 11.472, 17.884], [-15.31, 7.169, 17.833], [-7.969, 9.348, 17.758], [-7.968, 13.598, 17.757], [-10.865, 9.355, 17.804], [-10.865, 13.59, 17.804], [-13.854, 9.31, 17.862], [-13.854, 13.634, 17.859], [-9.433, 9.32, 19.81], [-9.433, 13.623, 19.81], [-12.365, 9.32, 19.81], [-12.365, 13.623, 19.81], [-15.297, 9.32, 19.81], [-15.297, 13.623, 19.81], [-7.967, 11.471, 19.81], [-7.967, 7.168, 19.81], [-10.899, 11.471, 19.81], [-10.899, 7.168, 19.81], [-13.831, 11.471, 19.81], [-13.831, 7.168, 19.81], [-9.433, 11.471, 21.831], [-9.433, 7.168, 21.831], [-12.365, 11.471, 21.831], [-12.365, 7.168, 21.831], [-15.297, 11.471, 21.831], [-15.297, 7.168, 21.831], [-7.967, 9.32, 21.831], [-7.967, 13.623, 21.831], [-10.899, 9.32, 21.831], [-10.899, 13.623, 21.831], [-13.831, 9.32, 21.831], [-13.831, 13.623, 21.831]]}, "structure_relaxed_by_DFT": {"cell_angstrom": [[0.0, 8.606, 0.0], [-8.795, 0.0, 0.0], [0.0, 0.0, 27.331]], "elements": ["O", "O", "O", "O", "O", "O", "Ge", "Ge", "Ge", "Ge", "Ge", "Ge", "O", "O", "O", "O", "O", "O", "O", "O", "O", "O", "O", "O", "Ge", "Ge", "Ge", "Ge", "Ge", "Ge", "O", "O", "O", "O", "O", "O", "O", "O", "O", "O", "O", "O", "Ge", "Ge", "Ge", "Ge", "Ge", "Ge", "O", "O", "O", "O", "O", "O", "O", "O", "O", "O", "O", "O", "Ge", "Ge", "Ge", "Ge", "Ge", "Ge", "O", "O", "O", "O", "O", "O", "Al", "Al", "Al", "Al", "Al", "Al", "Ni", "Ni", "Ni", "Ni", "Ni", "Ni", "Al", "Al", "Al", "Al", "Al", "Al", "Ni", "Ni", "Ni", "Ni", "Ni", "Ni", "Al", "Al", "Al", "Al", "Al", "Al", "Ni", "Ni", "Ni", "Ni", "Ni", "Ni", "Al", "Al", "Al", "Al", "Al", "Al", "Ni", "Ni", "Ni", "Ni", "Ni", "Ni"], "positions_angstrom": [[-2.808, 8.596, 5.5], [-7.205, 8.596, 5.5], [-2.808, 2.859, 5.5], [-7.205, 2.859, 5.5], [-2.808, 5.728, 5.5], [-7.205, 5.728, 5.5], [-2.289, 1.425, 6.474], [-6.687, 1.425, 6.474], [-2.289, 4.294, 6.474], [-6.687, 4.294, 6.474], [-2.289, 7.162, 6.474], [-6.687, 7.162, 6.474], [-1.214, 8.606, 7.255], [-5.612, 8.606, 7.255], [-1.214, 2.868, 7.255], [-5.612, 2.868, 7.255], [-1.214, 5.737, 7.255], [-5.612, 5.737, 7.255], [-3.49, 1.433, 7.864], [-7.887, 1.433, 7.864], [-3.49, 4.301, 7.864], [-7.887, 4.301, 7.864], [-3.49, 7.17, 7.864], [-7.887, 7.17, 7.864], [-0.013, 8.605, 8.679], [-4.41, 8.605, 8.679], [-0.013, 2.868, 8.679], [-4.41, 2.868, 8.679], [-0.013, 5.736, 8.679], [-4.41, 5.736, 8.679], [-0.854, 1.434, 9.542], [-5.252, 1.434, 9.542], [-0.854, 4.303, 9.542], [-5.252, 4.303, 9.542], [-0.854, 7.172, 9.542], [-5.252, 7.172, 9.542], [-3.079, 0.007, 10.062], [-7.45, 0.005, 10.06], [-3.093, 2.868, 10.074], [-7.476, 2.868, 10.058], [-3.079, 5.729, 10.062], [-7.45, 5.731, 10.06], [-2.21, 1.436, 10.905], [-6.583, 1.442, 10.887], [-2.21, 4.3, 10.905], [-6.583, 4.293, 10.887], [-2.192, 7.171, 10.858], [-6.574, 7.171, 10.876], [-1.235, -0.018, 11.639], [-5.63, 0.018, 11.689], [-1.426, 2.868, 11.879], [-5.891, 2.868, 11.938], [-1.235, 5.753, 11.639], [-5.63, 5.716, 11.689], [-3.311, 1.369, 12.449], [-7.748, 1.352, 12.385], [-3.311, 4.367, 12.449], [-7.748, 4.383, 12.386], [-3.343, 7.17, 12.321], [-7.773, 7.17, 12.291], [-0.051, -0.008, 12.992], [-4.405, 0.011, 13.019], [1.556, 2.867, 13.471], [-2.397, 2.866, 13.58], [-0.052, 5.74, 12.992], [-4.405, 5.722, 13.02], [-0.825, 1.155, 14.078], [-4.912, 1.02, 14.465], [-0.825, 4.578, 14.078], [-4.913, 4.711, 14.466], [-0.536, 7.169, 14.056], [-5.072, 7.169, 13.916], [-9.464, 9.456, 15.824], [-9.466, 13.492, 15.824], [-12.431, 9.32, 15.896], [-12.432, 13.626, 15.897], [-15.188, 9.274, 15.771], [-15.188, 13.672, 15.772], [-7.609, 11.473, 15.789], [-7.941, 7.171, 15.873], [-11.159, 11.473, 15.951], [-10.992, 7.17, 15.965], [-13.81, 11.472, 16.084], [-13.823, 7.17, 15.978], [-9.401, 11.473, 17.725], [-9.426, 7.17, 17.782], [-12.384, 11.473, 17.905], [-12.377, 7.17, 17.839], [-15.299, 11.473, 17.866], [-15.321, 7.17, 17.799], [-7.965, 9.344, 17.716], [-7.965, 13.601, 17.715], [-10.872, 9.352, 17.768], [-10.872, 13.594, 17.768], [-13.864, 9.299, 17.825], [-13.864, 13.649, 17.826], [-9.437, 9.321, 19.769], [-9.437, 13.624, 19.769], [-12.369, 9.321, 19.769], [-12.369, 13.624, 19.769], [-15.301, 9.321, 19.769], [-15.301, 13.624, 19.769], [-7.971, 11.472, 19.769], [-7.971, 7.169, 19.769], [-10.903, 11.472, 19.769], [-10.903, 7.169, 19.769], [-13.835, 11.472, 19.769], [-13.835, 7.169, 19.769], [-9.437, 11.472, 21.789], [-9.437, 7.169, 21.789], [-12.369, 11.472, 21.789], [-12.369, 7.169, 21.789], [-15.301, 11.472, 21.789], [-15.301, 7.169, 21.789], [-7.971, 9.321, 21.789], [-7.971, 13.624, 21.789], [-10.903, 9.321, 21.789], [-10.903, 13.624, 21.789], [-13.835, 9.321, 21.789], [-13.835, 13.624, 21.789]]}, "notes_on_the_results": {"known_limit": "The work to part is the strained film's, while the metal's surface energy is the unstrained one. The contact angle, the cap on the work of adhesion and any interface energy therefore mix the two, and may be biased where the strain changes the film's area by over 5%, as it does in this cell. The size of that bias wasn't calculated. The size of a negative barrier is unsure. Such a value says only that this method finds no barrier, with r²SCAN+rVV10's Fermi level above even HSE06's bulk conduction edge. Electrons can then enter the ceramic and bend its bands over 1 to 3 nm, so the value depends on the depth at which it's read, which here is the middle of a thin slab. On TiO₂ and titanates, and less so on NaTaO₃ and WO₃, a negative value may come more from the line-up than from bending, as it depends on which atoms place the edge. Which atoms place the edge correctly wasn't established.", "warnings": ["The ceramic's top, from which the height is taken, is at its highest O, and 0.41 Å above the bare face's. Of the atoms in its outer 1 Å, 2 of 6 O have risen by 0.41 Å, 2 of 6 Ge have risen by 0.38 to 0.49 Å and 1 of 6 O has sunk by 0.14 Å. The rest have kept their heights within 0.1 Å.", "By PET-MAD's energies of known phases, these two would react, by 0.77 eV an atom. This is their contact before any new phase has grown."]}, "run_times": ["search of a film's placings with PET-MAD (120 atoms): 212 s on 16 vCPUs (AMD EPYC).", "r²SCAN+rVV10 relaxation of a slab, 6 runs (48 to 120 atoms): 55 to 1,314 s each on 16 vCPUs (AMD EPYC, Intel Xeon).", "r²SCAN+rVV10 levels of a slab (120 atoms): 65 s on 16 vCPUs (AMD EPYC)."]}